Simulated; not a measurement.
{"step": "Ni(CH2CHCH2)2* → Ni(CH2CHCH2)(CH2CCH2)* + H*", "covered_by": "Ni*, 18 in the cell, or 15.6 a nm²", "face": "NiSi₂(111)", "about": "Part of a network of reactions for the thermal atomic layer deposition of NiSi2 on itself. The slab was cut from the crystal at rev-vdW-DF2's lattice (a = 5.437 Å), and is 10.9 Å thick, with its lowest 50% of atoms held and Si outermost. In rev-vdW-DF2 it had the lowest surface energy of 18 endings of 9 low-index faces that aren't polar, each in its smallest cell, at chemical potentials midway between those of the film's equilibria with its two neighbouring solids. In rev-vdW-DF2's tests of this slab with Cl, CO and an adatom, a finer k-mesh than the energies' moved an energy of adsorption by up to 0.02 eV (2.5%), a wider cell (where the site was the same) by 0.009 eV (1.1%), and more held layers by 0.01 eV (1.2%), where the percentages are of those energies' mean size.", "method": "Plane-wave PAW DFT in our DFT code. rev-vdW-DF2 made the structures and vibrations, from starts that learned potentials proposed, and r²SCAN+rVV10, optB88-vdW and RPBE are single points on those structures. optB88-vdW is close kin to rev-vdW-DF2, so their agreement shows little. RPBE has no dispersion, so it binds large fragments too weakly, to the slab and to each other. A star marks what is adsorbed. Energies are electronic, with no zero-point energy unless they say so. PET-MAD ran with D3 dispersion. The slab is Ni36Si72, with its lowest 54 atoms held, in a cell of 1.15 nm² by 30 Å, with a dipole correction. Its k-mesh is 2×2 shifted for structures and 3×3 shifted for energies, which are extrapolated from a Gaussian smearing of 0.2 eV. Each energy had a search for lower electronic states. rev-vdW-DF2's also tested for a magnet, and the other methods have spin only where it found one. But r²SCAN+rVV10, which favours magnets, was tried with spin on this layer in any case. In a bond or a structure the slab's atoms are marked (s) and the layer's (l), and z is from the slab's highest atom under the layer alone. Atoms count as bonded within 1.22 times the sum of their covalent radii plus 0.1 Å, and hollows of different stacking aren't told apart. Wavenumbers are with the slab held still, so by the reduced mass the stretch of a bond to one of its atoms is too low, by up to about half where that atom is much the lighter. The layer is held still too, so the stretch of a heavy atom's bond to one of its light atoms can be several times too low. The layer serves as the surface. Its atoms stay near their places in the lowest arrangement found in which all touch the slab, and none of the slab's moves by over about 1.8 Å. Each energy is taken against that layer alone. Whatever the equation names is added to the whole layer. Whether such a layer would form, or last at a process's temperature, isn't tested here. Each reactant and product is at its lowest found, in a cell of its own with the whole layer.", "the_layer_alone_in_rev-vdW-DF2": {"copies_by_their_bonds": {"Ni to 3 Ni and 4 Si": 9, "Ni to 1 Ni and 3 Si": 9}, "contacts_of_bonding_length_between_copies": {"Ni–Ni": 27}, "it_rebuilds_the_face": "It moves atoms of the slab by up to about 1.4 Å."}, "search": "The learned potential PET-MAD began 18 scans and 40 guesses with the bonds half made, and refined the lowest. DFT tried 3 of its lowest paths, and a lower one may exist. Moves between sites are taken to be faster than the step.", "known_errors": ["Against 15 barriers of small molecules on Ru, Rh, Ir and NiAl, derived from measurements (three are those of functionals that match molecular beams, one of them RPBE), the mean absolute error was 0.41 eV (46% of the mean size) in rev-vdW-DF2, 0.50 (55%) in r²SCAN+rVV10, 0.35 (39%) in optB88-vdW and 0.16 (18%) in RPBE. On average rev-vdW-DF2 put the 7 from the gas 0.56 eV (77%) too low, the 5 splittings on the surface 0.29 eV (31%) too low and the 3 recombinations 0.28 eV (22%) too high. In rev-vdW-DF2, 29 differences between them of over 0.2 eV (0.87 on average) were 58% off, and 86% had the right sign. So rev-vdW-DF2 missed our pass mark (0.2 eV and 25%, with differences under 50% off and 85% right in sign). RPBE met it. Trends between faces are barely tested. No measured case had a halogen, a precursor or a large ligand, or was on Mo or a silicide.", "In all 26 whole reactions that were checked against tabulated enthalpies (of metal halides, carbonyls and RuO₄), all four methods put the way from the gaseous precursor to the film too far uphill, by a mean 1.6 to 1.9 eV a molecule (47% to 57% of the mean size). Their spread doesn't show this error, and how it's shared among the steps is unknown.", "That check is of clean faces. Among spectators only two values were checked, water's binding among O on Ru and CO's barrier to burning among O on Rh (with 0.44 of a layer, against the measured 0.5), and the mean absolute error was 0.18 eV (20% of the mean size) in rev-vdW-DF2, 0.33 (37%) in r²SCAN+rVV10, 0.18 (21%) in optB88-vdW and 0.27 (30%) in RPBE. These are too few for a pass.", "A lower arrangement may exist. A fragment that is no step's reactant has seldom had such a start.", "Of 161 random states and tops on covered faces, a search twice as long from another seed found one lower by over 0.1 eV for 29 (18%), by 1.12 eV at most, and only a higher one for 25. It found one for 1 of the 2 that had none.", "In 14 random cases with no spin in the narrower cells, VASP's r²SCAN+rVV10 gave the saddles' heights over their two ends within 0.008 eV of this program's on average (1.0% of their mean size), and 0.04 eV at worst."], "outcome": "The top is a saddle that was converged on DFT's forces, with a negative curvature along its mode. DFT relaxations from its two sides gave the structures before and after it. Those could stop at 0.05 eV/Å, so either may be a shelf and no true minimum.", "top_above_the_reactants_eV": {"covered": {"rev-vdW-DF2": 0.87, "r²SCAN+rVV10": 0.89, "optB88-vdW": 0.95, "RPBE": 1.01, "range": "0.14 eV, 15% of their mean size (0.08 eV without RPBE)"}, "clean": {"rev-vdW-DF2": 1.43, "r²SCAN+rVV10": 1.5, "optB88-vdW": 1.45, "RPBE": 1.41}}, "top_above_the_free_molecule_eV": {"covered": {"rev-vdW-DF2": -1.54, "r²SCAN+rVV10": -1.9, "optB88-vdW": -1.37, "RPBE": 0.33, "range": "2.23 eV, 174% of their mean size (0.53 eV without RPBE)", "signs": "differ, but only by RPBE's"}, "clean": {"rev-vdW-DF2": -1.47, "r²SCAN+rVV10": -1.68, "optB88-vdW": -1.53, "RPBE": -0.11}}, "rise_of_the_top_from_the_clean_face_eV": {"rev-vdW-DF2": -0.07, "r²SCAN+rVV10": -0.22, "optB88-vdW": 0.17, "RPBE": 0.45, "range": "0.67 eV, 295% of their mean size (0.39 eV without RPBE)", "signs": "differ"}, "rates": {"about": "By transition-state theory, at kT/h over the highest in free energy of the top and the two sides, with no tunnelling, diffusion or count of equivalent paths. Where two fragments meet, a constant is per site, and is to be multiplied by both coverages. The adsorbate's atoms vibrate harmonically on a rigid slab, with imaginary modes and those under 50 cm⁻¹ raised to that, which understates the entropy of what is loosely bound. They leave out the layer's own vibrations and the entropy of its arrangements. The products apart have no energy here, so no rise to them is counted.", "°C": [200, 300, 400], "forward": {"rev-vdW-DF2_zero_point_change_to_the_top_eV": -0.16, "rev-vdW-DF2_prefactor_over_the_top_at_300_°C_per_s": "2.9e+12", "log10_rate_constant_per_s": {"rev-vdW-DF2": [4.8, 6.2, 7.2], "r²SCAN+rVV10": [4.5, 6.0, 7.0], "optB88-vdW": [4.0, 5.5, 6.6], "RPBE": [3.3, 4.9, 6.1], "range": [1.5, 1.3, 1.1], "range_without_RPBE": [0.8, 0.7, 0.6]}}, "from_the_gas": {"about": "Of an ideal gas that is trapped at every collision, and then either leaves or takes this step, on 15 sites a nm².", "collisions_per_site_and_s_at_10_Pa": [6800.0, 6200.0, 5700.0], "log10_chance_per_collision": {"rev-vdW-DF2": [0.0, 0.0, 0.0], "r²SCAN+rVV10": [0.0, 0.0, 0.0], "optB88-vdW": [0.0, 0.0, 0.0], "RPBE": [-7.3, -6.8, -6.4], "range": [7.3, 6.8, 6.4], "range_without_RPBE": [0.0, 0.0, 0.0]}}}, "in_rev-vdW-DF2": {"apart": {"Ni(CH2CHCH2)2*": "Ni to 4 Ni and 1 Si; C to 1 Ni (×5)", "H*": "H to 1 Ni and 1 Si"}, "along_the_path": {"before": {"eV_against_the_top_on_the_structures_mesh": -0.71, "parting_C13–H14_Å": 1.11, "bonded": "Ni to 3 Ni and 1 Si; C to 1 Ni (×4)"}, "top": {"eV_against_the_top_on_the_structures_mesh": 0.0, "parting_C13–H14_Å": 1.82, "bonded": "Ni to 4 Ni and 1 Si; C to 1 Ni (×3); C to 2 Ni; H to 1 Ni (×2)"}, "after": {"eV_against_the_top_on_the_structures_mesh": -0.18, "parting_C13–H14_Å": 2.65, "bonded": "Ni to 4 Ni and 1 Si; C to 1 Ni (×3); C to 2 Ni; H to 1 Ni and 1 Si; H to 1 Ni"}}, "at_the_top": {"bonds_to_the_slab_Å": {"Ni1–Ni(l)": [2.42, 2.46, 2.48, 2.68], "Ni1–Si(s)": [2.46], "C2–Ni(l)": [2.01], "C10–Ni(l)": [2.07], "C13–Ni(l)": [2.0, 2.23], "H14–Ni(l)": [1.48], "C15–Ni(l)": [2.19], "H17–Ni(l)": [1.8]}, "own_bonds_Å": {"Ni1–C5": 2.19, "C2–C5": 1.43, "Ni1–C7": 1.99, "C5–C7": 1.42, "C10–C13": 1.41, "Ni1–C15": 2.02, "C13–C15": 1.49, "C15–H17": 1.14}, "bader_charge_e": -0.51, "bader_charges_e": {"Ni1": 0.26, "C2": -0.13, "C5": -0.09, "C7": -0.12, "C10": -0.13, "C13": -0.21, "C15": -0.22}, "work_function_eV": {"the_layer_alone": 4.96, "with_it": 4.36}, "wavenumbers_cm-1": "491i 66 76 103 122 150 175 190 227 302 318 327 341 388 401 419 458 464 520 642 681 711 719 862 871 893 916 919 943 956 979 1066 1094 1186 1209 1266 1365 1411 1425 1431 1469 1883 2516 2964 2984 2994 3008 3019 3069 3077 3096", "structure_Å": "Ni1 0.00 0.00 1.83; C2 -2.29 -1.75 2.61; H3 -3.09 -1.05 2.87; H4 -2.59 -2.80 2.62; C5 -0.98 -1.46 3.12; H6 -0.28 -2.31 3.18; C7 -0.59 -0.24 3.71; H8 0.27 -0.24 4.39; H9 -1.35 0.52 3.92; C10 3.07 -0.49 2.48; H11 4.12 -0.78 2.49; H12 2.46 -0.92 3.29; C13 2.69 0.75 1.93; H14 4.05 1.94 2.16; C15 1.39 1.36 2.34; H16 1.30 1.47 3.43; H17 1.33 2.45 1.99; Si(s) -1.68 0.93 0.30; Ni(l) 0.12 -0.19 -0.63; Ni(l) 2.19 -1.04 0.69; Ni(l) 0.29 2.05 0.58; Ni(l) -1.75 -1.35 0.71; Ni(l) 3.85 1.82 0.70"}}, "notes": ["Ni(CH2CHCH2)2* is bound differently on the clean face (Ni to 1 Ni and 2 Si; C to 1 Si (×2)), so the two faces' values are of unlike states."], "doubts": ["Some of these results are doubtful; see the notes after them."], "notes_on_the_results": {"doubts": ["In rev-vdW-DF2 1 of 5 starts of Ni(CH2CHCH2)2* didn't stay as they were. The lowest of those became Ni(CH2CHCH2)* + CH2CHCH2*, 0.11 eV below the given state, which may be short-lived."]}, "run_times": ["a search for a fragment's layers with the learned potential PET-MAD (135 atoms): 3,081 s on 16 vCPUs (AMD EPYC).", "anneals by molecular dynamics, and relaxations with a learned potential, and not DFT (126 atoms): 50 s on one shared H100.", "relaxations with a learned potential, and not DFT (126 atoms): 1 s on one shared H100.", "rev-vdW-DF2 relaxation of a slab in our DFT code, 3 runs (126 atoms): 116 to 209 s each on 16 vCPUs (AMD EPYC, Intel Xeon).", "rev-vdW-DF2 single point on a slab in our DFT code, with a search for lower electronic states, 4 runs (126 to 143 atoms): 41 to 895 s each on 16 vCPUs (AMD EPYC, Intel Xeon).", "a search for a fragment's poses with the learned potential PET-MAD (143 atoms): 2,317 s on 16 vCPUs (AMD EPYC).", "a search for a step's saddles with the learned potential PET-MAD (143 atoms): 2,062 s on 16 vCPUs (AMD EPYC).", "rev-vdW-DF2 search for a saddle and its ends in our DFT code, with the learned potential PET-MAD choosing the steps (143 atoms): 1,982 s on 16 vCPUs (Intel Xeon).", "r²SCAN+rVV10 single point on a slab in our DFT code, with a search for lower electronic states, 2 runs (126 to 143 atoms): 452 to 652 s each on 16 vCPUs (Intel Xeon).", "optB88-vdW single point on a slab in our DFT code, with a search for lower electronic states, 2 runs (126 to 143 atoms): 110 to 149 s each on 16 vCPUs (Intel Xeon).", "RPBE single point on a slab in our DFT code, with a search for lower electronic states, 2 runs (126 to 143 atoms): 60 to 117 s each on 16 vCPUs (AMD EPYC, Intel Xeon).", "r²SCAN+rVV10 single point on a slab in our DFT code, with a search for lower electronic states, 2 runs (126 to 143 atoms): 540 to 729 s each on 32 vCPUs (Intel Xeon).", "rev-vdW-DF2 force constants of an adsorbate by finite differences in our DFT code, 3 runs (143 atoms): 1,457 to 2,609 s each on 16 vCPUs (Intel Xeon)."]}